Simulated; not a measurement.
{"formula": "MgPtAu2", "space_group": "P4/mmm", "property": "plasma frequency and Fermi velocity", "method": {"name": "r²SCAN", "program": "The DFT code and BoltzTraP2 26.3.1", "known_error": "In our tests on 28 metals, its plasma frequencies missed the measured ones by 13% in the median and were mostly too high, most of all in the magnets Fe and FeSn, at 1.7 and 2.6 times the measured."}, "notes": ["BoltzTraP2 interpolated the bands from 693 irreducible k-points. The sums over the Fermi surface are at 300 K, without spin–orbit coupling. The plasma frequency is Drude's, unscreened. All electrons are taken to have one mean free path λ, which isn't calculated. Correlations that make electrons heavier are left out."], "structure": {"cell": {"a": 4.021, "c": 4.049}, "sites": [["Mg", "1a", 0, 0, 0], ["Pt", "1c", 0.5, 0.5, 0], ["Au", "2e", 0, 0.5, 0.5]], "relaxed_in": "r²SCAN", "starting_structure": "a calculated one from the Alexandria database"}, "values": {"plasma_frequency_eV": 5.42, "rms_fermi_velocity_1e5_m_per_s": 10.5, "resistivity_times_mean_free_path_1e-16_ohm_m2": 18.1, "lowest_plasma_frequency_eV": 4.31, "highest_plasma_frequency_eV": 5.89, "resistivity_times_mean_free_path_along_best_axis_1e-16_ohm_m2": 15.2, "resistivity_times_mean_free_path_along_worst_axis_1e-16_ohm_m2": 29.6}, "ground_state": {"method": "r²SCAN", "program": "dft", "energy_above_hull_meV_per_atom": 0, "magnetic_order": "none"}, "notes_on_the_results": {"notes": ["The plasma frequency is 5.89 eV in the ab plane and 4.31 along c, with a root mean square of 5.42. On their own k-mesh, these sums have 0.17 states per eV and atom at the Fermi level.", "The resistivity times λ is 15.2 × 10⁻¹⁶ Ω m² in the ab plane and 29.6 along c, with a harmonic mean of 18.1."]}, "run_times": {"this_property": ["r²SCAN single point with band energies, 5 runs (4 atoms, 640 k-points): from 10 s (bands at 115 k-points) to 15 s (bands at 320 k-points) on 4 vCPUs (AMD EPYC), summing to 63 s.", "BoltzTraP2, band interpolation and Boltzmann transport, 3 runs (4 atoms, 3 bands): from 9 s (115 irreducible k-points) to 11 s (693 irreducible k-points) on 4 vCPUs (AMD EPYC), summing to 29 s.", "Together these used 6.1 vCPU-minutes."]}}